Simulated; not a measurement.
{"formula": "YRu2AlC", "space_group": "Cmcm", "property": "orbital make-up of the electronic states", "method": {"name": "r²SCAN, with Löwdin's projections of the states", "program": "our DFT code", "known_error": "In our tests on 61 crystals, our DFT code and VASP agreed within 0.05 eV on a centre and 1 point on a share nine times in ten, but another choice of orbitals often changes a share by 10 to 60% of itself, and typically moves a centre by 0.1 eV, or by 0.3 for an early metal's d and 0.7 for a metal's p."}, "notes": ["Our DFT code projects the states on free atoms' orbitals, made orthogonal by Löwdin's method, and our own script averages over energy, so counts and shares are approximate.", "A shell's centre is the mean energy of the middle 80% of its filled states, over all its element's atoms, and its marks are the means around their 10% and 90% points. Its count includes its share of the bonds, so a formally empty shell has one too.", "Energies are from the Fermi level, and states are counted down to −12 eV, or −17 for Y 4d, Al 3p and C 2p. A shell may have gaps between its marks, so its centre is a mean and needn't be a level. Weight in a distant band can pull a mark far out, and the centre too.", "Densities of states are of both spins, and are converged to about 5%, except beside narrow peaks and in dips. Those at the Fermi level are averaged over about 0.1 eV, so beside a steep edge they take in its tail.", "The rest of the states lies in shells that aren't named, such as most elements' outer s, or in no orbital, as between the atoms. Most metals' empty p shells aren't projected on, so their neighbours' counts and shares take in part of that weight.", "The d shell of Y is wide enough to take in part of the neighbours' states, so its weight in the filled states and at the Fermi level can be too high."], "structure": {"cell": {"a": 3.898, "b": 11.129, "c": 7.204}, "sites": [["Y", "4c", 0, 0.4517, 0.25], ["Ru", "8f", 0, 0.1624, 0.0554], ["Al", "4c", 0, 0.7281, 0.25], ["C", "4a", 0, 0, 0]], "relaxed_in": "r²SCAN", "starting_structure": "a calculated one from the Alexandria database"}, "values": {"filled_shells": {"Y 4d": {"electrons_per_atom": 1.9, "centre_eV": -2.78, "lower_mark_eV": null, "upper_mark_eV": -0.4}, "Ru 4d": {"electrons_per_atom": 7.3, "centre_eV": -2.78, "lower_mark_eV": -5.3, "upper_mark_eV": -0.6}, "Al 3p": {"electrons_per_atom": 2.1, "centre_eV": -2.88, "lower_mark_eV": -5.0, "upper_mark_eV": -0.7}, "C 2p": {"electrons_per_atom": 3.0, "centre_eV": -4.34, "lower_mark_eV": -5.3, "upper_mark_eV": -1.7}}, "states_at_the_fermi_level_per_eV_per_atom": 0.82, "mean_states_per_eV_per_atom_in_ranges_from_the_fermi_level": {"−1.5 to 0 eV": 0.73, "−0.3 to 0 eV": 0.82, "0 to 0.3 eV": 0.69, "0 to 1.5 eV": 0.41}, "shares_at_the_fermi_level_percent": {"Ru 4d": 60, "Y 4d": 16, "Al 3p": 10, "C 2p": 6, "the rest": 8}, "states_at_the_fermi_level_per_eV_per_atom_of_its_element": {"Y 4d": 0.66, "Ru 4d": 1.22, "Al 3p": 0.41, "C 2p": 0.25}}, "ground_state": {"method": "r²SCAN", "program": "our DFT code", "energy_above_hull_meV_per_atom": 36, "magnetic_order": "none"}, "notes_on_the_results": {"notes": ["Part of Y 4d lies far down, among the s bands, which pull its lower mark down to −7.8 eV, so that isn't given as a value.", "Within 1.5 eV of the Fermi level the density of states, per eV and atom and averaged over about 0.1 eV, is highest (0.89) at −1.10 eV. Within 1.5 eV of the Fermi level it is lowest (0.23) at +1.45 eV."]}, "run_times": {"this_property": ["Our DFT code, r²SCAN single point with density of states (10 atoms, 500 k-points, 2,916-point k-mesh for the density of states): 24 s on 16 vCPUs (AMD EPYC)."]}}